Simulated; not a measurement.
{"formula": "SrFeIrO5", "space_group": "P-1", "property": "band gap and magnetic moments under pressure", "method": {"name": "r²SCAN+U (U = 2.5 eV on Fe), from cells of slightly less and more volume with the shape and atoms relaxed, at 0 K", "program": "dft", "known_error": "In our tests of r²SCAN on nine mostly stiff crystals without moments, the gap's dE/d ln V was on average 1.0 eV from the measured one and its dE/dP 7 meV per GPa, though a soft crystal's error per GPa can be many times that, and those tests say nothing of a magnet's slopes."}, "notes": ["The slopes leave out spin–orbit coupling, which can change them.", "The remaining notes are on the crystal's structure and ground state.", "The magnetic orders were compared without spin–orbit coupling, which is strong on Ir, and can change which is lowest.", "r²SCAN+U can choose the wrong magnetic order, or give one to a crystal that really has none."], "caution": "Some of these results are doubtful; see the notes after them.", "structure": {"cell": {"a": 5.641, "b": 5.887, "c": 7.276, "alpha": 106.31, "beta": 100.65, "gamma": 108.7}, "sites": [["Sr", "2i", 0.3462, 0.6794, 0.2176], ["Fe", "2i", 0.3069, 0.6813, 0.7291], ["Ir", "1a", 0, 0, 0], ["Ir", "1b", 0, 0, 0.5], ["O", "2i", 0.0635, 0.9176, 0.2401], ["O", "2i", 0.0806, 0.692, 0.8846], ["O", "2i", 0.2534, 0.3444, 0.579], ["O", "2i", 0.2852, 0.8807, 0.5755], ["O", "2i", 0.3678, 0.2235, 0.0741]], "relaxed_in": "r²SCAN+U (U = 2.5 eV on Fe)", "starting_structure": "a calculated one from the Alexandria database"}, "values": {"gap_slope_with_pressure_meV_per_GPa": -4.7, "gap_slope_with_log_volume_eV": 0.34, "least_direct_gap_slope_with_log_volume_eV": -0.15, "log_moment_slope_with_log_volume": 0.07, "hydrostatic_bulk_modulus_GPa": 72.7}, "ground_state": {"method": "r²SCAN+U", "program": "dft", "energy_above_hull_meV_per_atom": 33, "band_gap_eV": 0.23, "band_gap_with_spin_orbit_eV": 0.24, "magnetic_order": "antiferromagnetic"}, "notes_on_the_results": {"notes": ["With 1% less and more volume (steps of 0.01 in ln V), and the shape and atoms relaxed, in the same magnetic order, the pressure changes by +0.77 and −0.69 GPa, which is a bulk modulus of 72.7 GPa. Each 1% of volume changes a by 0.64%, b by 0.02% and c by 0.33%, and the angles too.", "The r²SCAN+U gap changes by −4 meV when squeezed and by +2 meV when stretched, so dE/d ln V is 0.34 eV and dE/dP is −4.7 meV per GPa.", "The least direct gap changes by +1 meV when squeezed and by −2 meV when stretched, so its dE/d ln V is −0.15 eV and its dE/dP is 2.1 meV per GPa.", "The integral of the spin density's size, which is 0.73 μB per atom, changes by −0.07% when squeezed and by +0.07% when stretched, so d ln m/d ln V is 0.07.", "A slope of under 1 eV in the volume is within the method's error, so even its sign is unsure.", "The remaining notes are on the crystal's structure and ground state.", "The crystal's relaxation began in space group C2/c with 16 atoms in the primitive cell, and didn't keep that symmetry.", "The ground state's band edges weren't searched for again with spin–orbit coupling, so its gap with that may be too wide.", "The crystal has moments on Ir, which has no U, and in our tests on such compounds so narrow a gap in r²SCAN+U was typically a seventh of HSE06's."]}, "run_times": {"this_property": ["r²SCAN+U relaxation in a fixed cell, 11 runs (32 atoms, 100 k-points, spin-polarised): from 84 s (2 steps) to 3.7 min (6 steps) on 16 vCPUs (AMD EPYC), summing to 28 min.", "r²SCAN+U single point with band energies, 3 runs (32 atoms, 100 k-points, bands at 218 k-points, spin-polarised): 90 s to 2.7 min each on 16 vCPUs (AMD EPYC), summing to 6.2 min.", "Together these used 9.2 vCPU-hours."]}}